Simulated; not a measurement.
{"formula": "RbSnAs", "space_group": "P3m1", "property": "band gap", "method": {"name": "HSE06, without phonons or spin–orbit coupling, but for the values that name the coupling", "program": "dft", "known_error": "In our tests on 27 semiconductors to which it gave under 1 eV, HSE06 missed the measured gap by 0.2 eV on average."}, "notes": ["The change that spin–orbit coupling makes to the gap is from HSE06 made self-consistent with it.", "In our tests on 16 gaps under 4 eV, HSE06 with the coupling was 0.2 eV narrower than measured on average, and it can be 1 eV narrower in an ionic crystal."], "caution": "The crystal's structure or ground state is in some doubt; see the notes after the results.", "values": {"band_gap_eV": 0.74, "gap_type": "direct", "valence_top_at": "A", "conduction_bottom_at": "A", "least_direct_gap_eV": 0.74, "band_gap_with_spin_orbit_eV": 0.68, "gap_type_with_spin_orbit": "indirect", "least_direct_gap_with_spin_orbit_eV": 0.71}, "structure": {"cell": {"a": 4.153, "c": 6.653}, "sites": [["Rb", "1a", 0, 0, 0], ["Sn", "1b", "1/3", "2/3", 0.4428], ["As", "1c", "2/3", "1/3", 0.6392]], "relaxed_in": "r²SCAN+rVV10", "starting_structure": "a calculated one from the Alexandria database"}, "ground_state": {"method": "r²SCAN+rVV10", "program": "dft", "energy_above_hull_meV_per_atom": 12, "band_gap_eV": 0.55, "band_gap_with_spin_orbit_eV": 0.51, "magnetic_order": "none"}, "notes_on_the_results": {"notes": ["The remaining notes are on the crystal's structure and ground state.", "The crystal lies 12 meV per atom above another structure of this formula, one built by analogy with a form of KSnAs, in space group P6_3mc."]}, "run_times": {"this_property": ["HSE06 single point with band energies, 2 runs (3 atoms, bands at 2 k-points): 10 s (48 k-points) and 19 s (196 k-points) on 16 vCPUs (Intel Xeon).", "HSE06+SOC single point with band energies (3 atoms, 48 k-points, bands at 2 k-points): 83 s on 16 vCPUs (Intel Xeon).", "Together these used 30 vCPU-minutes."]}}